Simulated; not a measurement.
{"formula": "FrTl3Br8", "space_group": "P-3m1", "property": "spin–orbit splittings at the band edges", "method": {"name": "r²SCAN with spin–orbit coupling", "program": "dft", "known_error": "In our tests on 11 semiconductors with no atom heavier than tellurium, r²SCAN's split-off energies were typically 5% under the measured ones (in Carrier and Wei, arXiv:cond-mat/0403409), while its gaps are usually too narrow, and its spin splittings have had only one test against measurement (Sakano et al., arXiv:1205.3005)."}, "notes": ["The bands, and so the gap, were made self-consistent with spin–orbit coupling, with no atom moved.", "The crystal has an inversion, which with time reversal keeps every level twofold, so no band's spins are split.", "The remaining notes are on the crystal's structure and ground state.", "Nearly all the compounds of Fr from which the hull is built are copies of like elements' compounds, so a missing competing phase is likelier than usual.", "The gap of a halide in r²SCAN+rVV10 is typically 25 to 35% too narrow, by our tests."], "values": {"r²SCAN_gap_without_the_coupling_eV": 1.79, "r²SCAN_gap_with_the_coupling_eV": 1.72, "valence_top_at": "A", "conduction_bottom_at": "A", "valence_spin_splitting_meV": 0, "valence_spin_splitting_coefficient_α_eV_Å": 0, "conduction_spin_splitting_meV": 0, "conduction_spin_splitting_coefficient_α_eV_Å": 0}, "structure": {"cell": {"a": 7.96, "c": 10.768}, "sites": [["Fr", "1a", 0, 0, 0], ["Tl", "1b", 0, 0, 0.5], ["Tl", "2d", "1/3", "2/3", 0.1901], ["Br", "2d", "1/3", "2/3", 0.9516], ["Br", "6i", 0.1583, 0.8417, 0.2793]], "relaxed_in": "r²SCAN+rVV10", "starting_structure": "a guess, made by putting other elements into another crystal's structure, with its cell estimated from like compounds, by learned potentials and a fit to DFT's volumes"}, "ground_state": {"method": "r²SCAN+rVV10", "program": "dft", "energy_above_hull_meV_per_atom": 94, "magnetic_order": "none"}, "notes_on_the_results": {"notes": ["Without the coupling, neither edge is a threefold level that lies clear of the other bands, so no split-off energy is given."]}, "run_times": {"this_property": ["r²SCAN single point, 2 runs (12 atoms): 16 s (18 k-points) and 33 s (100 k-points) on 4 vCPUs (Intel Xeon).", "r²SCAN single point with band energies, 2 runs (12 atoms, 18 k-points): 15 s (bands at 8 k-points) and 37 s (bands at 30 k-points) on 4 vCPUs (Intel Xeon).", "r²SCAN+SOC single point with band energies (12 atoms, 18 k-points, with a search for the band edges over many further k-points): 5.0 min on 16 vCPUs (Intel Xeon).", "Together these used 87 vCPU-minutes."]}}